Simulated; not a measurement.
{"series": "Permittivity and gap: perovskite SrTiO₃ with n times 1 Zn for Ti and 1 O vacancy, in the lowest arrangement found, stress-free", "what_changes": "the share", "about": "These values are gathered from the members' own records, and the series may have further members that aren't given here. A pair of members is compared in the methods that have both. The methods disagree on it if two put it in opposite orders, each by more than any stated margin, and it's otherwise too close to tell if one is within that margin. Signs are counted likewise. A percentage is null where the mean size is within the margin. Agreement between methods doesn't show that they're right.", "quantities": [{"quantity": "1000 over the mean static permittivity", "methods_and_checks": [{"for": ["n = 0"], "about": "DFT in VASP at 0 K, in small ordered cells, from structures that the learned potential PET-MAD proposed. Each functional has its own relaxations. A ferroelectric cell's permittivity is that of one frozen domain. So a dopant or strain that makes it more polar can lower it here, and yet raise it at room temperature, by bringing the Curie point nearer. No such permittivity has a check against measurements. Of the checks against measurements that bear on such cells, r²SCAN+rVV10 passed 2 and missed 2, as the members' records say. Undoped SrTiO₃ is slightly ferroelectric here in r²SCAN+rVV10 and PBEsol, but not in the LDA, so a change that undoes this can raise its permittivity. The real crystal isn't polar even when cold, because of its ions' quantum motion, which is left out here."}, {"for": ["n = 1 in 8 formula units, Sr₈Ti₇ZnO₂₃", "n = 1 in 4 formula units, Sr₄Ti₃ZnO₁₁"], "about": "DFT in VASP at 0 K, in small ordered cells, from structures that the learned potential PET-MAD proposed. Each functional has its own relaxations. A ferroelectric cell's permittivity is that of one frozen domain. So a dopant or strain that makes it more polar can lower it here, and yet raise it at room temperature, by bringing the Curie point nearer. No such permittivity has a check against measurements. Of the checks against measurements that bear on such cells, r²SCAN+rVV10 passed 2 and missed 3, as the members' records say. It missed the check of changes with doping and alloying. A doped cell is one arrangement in one shape of cell, either of which can decide the sign of a change. Undoped SrTiO₃ is slightly ferroelectric here in r²SCAN+rVV10 and PBEsol, but not in the LDA, so a change that undoes this can raise its permittivity. The real crystal isn't polar even when cold, because of its ions' quantum motion, which is left out here."}], "members": [{"member": "n = 0", "note": "By formal charges, its ions' shifts give a polarisation in µC/cm² of 8.6 in r²SCAN+rVV10, 13.5 in PBEsol and 0 in the LDA. Its own record lists a doubt.", "PBEsol": 3.1, "LDA": 1.5}, {"member": "n = 1 in 8 formula units, Sr₈Ti₇ZnO₂₃", "note": "By formal charges, its ions' shifts give a polarisation in µC/cm² of 4.8 in r²SCAN+rVV10, 5.5 in PBEsol and 4.6 in the LDA. Its own record lists a doubt.", "PBEsol": 1.8, "LDA": 6.5}, {"member": "n = 1 in 4 formula units, Sr₄Ti₃ZnO₁₁", "note": "By formal charges, its ions' shifts give a polarisation in µC/cm² of 15 in r²SCAN+rVV10, 20.1 in PBEsol and 17.7 in the LDA. Its own record lists a doubt.", "PBEsol": 9.5, "LDA": 13.8}], "agreement": {"margin": 0.3, "all methods": {"on_each_member's_sign": {"agree": 3, "disagree": 0}, "on_each_pair's_order": {"agree": 2, "disagree": 1}}}}, {"quantity": "the permittivity between fields of ±1 MV/cm along the most polarisable axis", "methods_and_checks": [{"for": ["n = 0"], "about": "DFT in VASP at 0 K, in small ordered cells, from structures that the learned potential PET-MAD proposed. Each functional has its own relaxations. Of the checks against measurements that bear on such cells, r²SCAN+rVV10 passed none and missed 1, as the members' records say."}, {"for": ["n = 1 in 8 formula units, Sr₈Ti₇ZnO₂₃", "n = 1 in 4 formula units, Sr₄Ti₃ZnO₁₁"], "about": "DFT in VASP at 0 K, in small ordered cells, from structures that the learned potential PET-MAD proposed. Each functional has its own relaxations. Of the checks against measurements that bear on such cells, r²SCAN+rVV10 passed none and missed 1, as the members' records say. A doped cell is one arrangement in one shape of cell, either of which can decide the sign of a change."}], "members": [{"member": "n = 0", "note": "The field switches it in r²SCAN+rVV10 and PBEsol. Its own record lists a doubt.", "PBEsol": 267.0, "LDA": 195.0}, {"member": "n = 1 in 8 formula units, Sr₈Ti₇ZnO₂₃", "note": "Its own record lists a doubt.", "PBEsol": 204.0, "LDA": 115.0}, {"member": "n = 1 in 4 formula units, Sr₄Ti₃ZnO₁₁", "note": "Its own record lists a doubt.", "PBEsol": 113.0, "LDA": 78.1}], "agreement": {"margin": 5.8, "all methods": {"on_each_member's_sign": {"agree": 3, "disagree": 0}, "on_each_pair's_order": {"agree": 3, "disagree": 0}}}}, {"quantity": "the gap, in eV", "methods_and_checks": [{"for": ["n = 0"], "about": "DFT in VASP at 0 K, in small ordered cells, from structures that the learned potential PET-MAD proposed. Each functional has its own relaxations, but for the hybrids and any G₀W₀, which are on the r²SCAN+rVV10 structures. Of the checks against measurements that bear on such cells, HSE06 passed 1 and missed none, as the members' records say."}, {"for": ["n = 1 in 8 formula units, Sr₈Ti₇ZnO₂₃", "n = 1 in 4 formula units, Sr₄Ti₃ZnO₁₁"], "about": "DFT in VASP at 0 K, in small ordered cells, from structures that the learned potential PET-MAD proposed. Each functional has its own relaxations, but for the hybrids and any G₀W₀, which are on the r²SCAN+rVV10 structures. Of the checks against measurements that bear on such cells, HSE06 passed 1 and missed none, as the members' records say. A doped cell is one arrangement in one shape of cell, either of which can decide the sign of a change."}], "members": [{"member": "n = 0", "note": "Its own record lists a doubt.", "PBEsol": 2.12, "LDA": 1.98, "HSE06": 3.49, "dielectric-dependent hybrid": 3.42}, {"member": "n = 1 in 8 formula units, Sr₈Ti₇ZnO₂₃", "note": "Its own record lists a doubt.", "PBEsol": 1.4, "LDA": 1.29, "HSE06": 2.94, "dielectric-dependent hybrid": 2.96}, {"member": "n = 1 in 4 formula units, Sr₄Ti₃ZnO₁₁", "note": "Its own record lists a doubt.", "PBEsol": 1.9, "LDA": 1.84, "HSE06": 3.34, "dielectric-dependent hybrid": 3.52}], "agreement": {"margin": 0.02, "all methods": {"on_each_member's_sign": {"agree": 3, "disagree": 0}, "on_each_pair's_order": {"agree": 2, "disagree": 1}}}}]}